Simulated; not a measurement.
{"formula": "Ag4S2F3", "space_group": "C2/c", "property": "band gap", "method": {"name": "HSE06, without phonons or spin–orbit coupling", "program": "dft", "known_error": "In our tests HSE06 closed several narrow gaps, of up to 0.3 eV, and an optical one of 0.75 eV. A zero can also be false where the real crystal has a lower symmetry."}, "notes": ["The calculation keeps the crystal's symmetry, so it could miss a gap that needs orbitals or charges to order, or atoms to pair.", "The remaining notes are on the crystal's structure and ground state.", "r²SCAN puts Cu's and Ag's filled d levels too high, so such a compound's gap is typically 1 to 2 eV too narrow, and can close."], "structure": {"cell": {"a": 14.749, "b": 5.418, "c": 7.23, "beta": 95.37}, "sites": [["Ag", "8f", 0.0588, 0.2178, 0.4449], ["Ag", "8f", 0.1546, 0.2877, 0.851], ["S", "8f", 0.2167, 0.1145, 0.5652], ["F", "4e", 0, 0.8523, 0.25], ["F", "8f", 0.0866, 0.363, 0.1225]], "relaxed_in": "r²SCAN", "starting_structure": "a calculated one from the Alexandria database"}, "values": {"band_gap_eV": 0.0}, "ground_state": {"method": "r²SCAN", "program": "dft", "energy_above_hull_meV_per_atom": 15, "band_gap_eV": 0.0, "magnetic_order": "none"}, "run_times": {"this_property": ["HSE06 single point with band energies (18 atoms, 50 k-points, bands at 9 k-points): 50 s on 16 vCPUs (AMD EPYC).", "HSE06 single point (18 atoms, 50 k-points): 27 s on 16 vCPUs (AMD EPYC).", "Together these used 21 vCPU-minutes."]}}